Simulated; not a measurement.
{"step": "Ti(CH3)Cl3* + SiH3* → Ti(CH3)Cl2* + SiH3Cl*", "face": "C54-TiSi₂(131)", "about": "Part of a network of reactions for the thermal atomic layer deposition of TiSi2 on itself. The slab was cut from the crystal at rev-vdW-DF2's lattice (a = 4.805, b = 8.267, c = 8.541 Å), and is 7.5 Å thick, with its lowest 50% of atoms held and Si and Ti outermost. In rev-vdW-DF2 its surface energy is 10% above that of the lowest face that was tried, (111), at chemical potentials midway between those of the film's equilibria with its two neighbouring solids. In rev-vdW-DF2's tests of this slab with Cl, CO and an adatom, a finer k-mesh than the energies' moved an energy of adsorption by up to 0.01 eV (0.8%), a wider cell (where the site was the same) by 0.008 eV (0.5%), and more held layers by 0.01 eV (0.7%), where the percentages are of those energies' mean size. By rev-vdW-DF2's static energies this ending would take up more Si even at the film's Si-poor limit, so a lone fragment here binds to a face that would probably be partly covered. The film is taken to be this form of the crystal, though it may grow in another, or be amorphous.", "method": "Plane-wave PAW DFT in our DFT code. rev-vdW-DF2 made the structures and vibrations, from starts that learned potentials proposed, and r²SCAN+rVV10, optB88-vdW and RPBE are single points on those structures. optB88-vdW is close kin to rev-vdW-DF2, so their agreement shows little, and RPBE has no dispersion, so it binds large fragments too weakly. A star marks what is adsorbed. Each fragment is alone in its cell on a clean face, where a film that grows is crowded and rough. Energies are electronic, with no zero-point energy unless they say so. The slab is Ti24Si48, with its lowest 36 atoms held, in a cell of 1.11 nm² by 25 Å, with a dipole correction. Its k-mesh is 2×2 shifted for structures and 3×3 shifted for energies, which are extrapolated from a Gaussian smearing of 0.2 eV. Each energy had a search for lower electronic states. rev-vdW-DF2's also tested for a magnet, and the other methods have spin only where it found one. Wavenumbers are with the slab held still, so by the reduced mass the stretch of a bond to one of its atoms is too low, by up to about half where that atom is much the lighter. Reactants and products are each at their lowest found, and apart, from runs that aren't among those timed here. For a metal complex that any cycle doses, a whole silane, H2, O2, O3 and N2O, that is only among the forms in which it lands from the gas. Atoms count as bonded within 1.22 times the sum of their covalent radii plus 0.1 Å, and hollows of different stacking aren't told apart.", "search": "The learned potential PET-MAD began 18 scans and 40 guesses with the bonds half made, and refined the lowest, which it also tried at 24 other places. Another learned potential climbed from 32 copies of the lowest tops. DFT tried 3 of the lowest paths, and a lower one may exist. Moves between sites and conformers are taken to be faster than the step. One calculator jumped between all these structures, which is the likely cause of any warning on its trajectory's energy.", "known_errors": ["Against 15 barriers of small molecules on Ru, Rh, Ir and NiAl, derived from measurements (three are those of functionals that match molecular beams, one of them RPBE), the mean absolute error was 0.41 eV (46% of the mean size) in rev-vdW-DF2, 0.50 (55%) in r²SCAN+rVV10, 0.35 (39%) in optB88-vdW and 0.16 (18%) in RPBE. On average rev-vdW-DF2 put the 7 from the gas 0.56 eV (77%) too low, the 5 splittings on the surface 0.29 eV (31%) too low and the 3 recombinations 0.28 eV (22%) too high. In rev-vdW-DF2, 29 differences between them of over 0.2 eV (0.87 on average) were 58% off, and 86% had the right sign. So rev-vdW-DF2 missed our pass mark (0.2 eV and 25%, with differences under 50% off and 85% right in sign). RPBE met it. Trends between faces are barely tested. No measured case had a halogen, a precursor or a large ligand, or was on Mo or a silicide.", "In all 26 whole reactions that were checked against tabulated enthalpies (of metal halides, carbonyls and RuO₄), all four methods put the way from the gaseous precursor to the film too far uphill, by a mean 1.6 to 1.9 eV a molecule (47% to 57% of the mean size). Their spread doesn't show this error, and how it's shared among the steps is unknown.", "A random 162 steps were searched again on PET-MAD alone, about three times as hard and from another seed. In rev-vdW-DF2 its top was over 0.1 eV lower (about 14% of a typical barrier) in 24, and that much higher in 11. Only 10 of the lower ones were converged saddles that lead to the products, and those were at most 0.5 eV lower.", "As a test of the program alone, VASP made r²SCAN+rVV10 single points on the same structures for 1099 steps of smaller fragments without spin. Its barriers differed from our DFT code's by a mean 0.004 eV (0.6% of their mean size), and by at most 0.03."], "outcome": "The top is a saddle that was converged on DFT's forces, with a negative curvature along its mode. DFT relaxations from its two sides gave the structures before and after it. Those could stop at 0.05 eV/Å, so either may be a shelf and no true minimum.", "top_above_the_reactants_eV": {"rev-vdW-DF2": 1.53, "r²SCAN+rVV10": 1.62, "optB88-vdW": 1.49, "RPBE": 1.51, "range": "0.13 eV, 8% of their mean size (0.13 eV without RPBE)"}, "reaction_energy_eV": {"rev-vdW-DF2": 0.24, "r²SCAN+rVV10": 0.25, "optB88-vdW": 0.16, "RPBE": 0.0, "range": "0.25 eV, 154% of their mean size (0.09 eV without RPBE)", "signs": "too near zero to tell"}, "rates": {"about": "By transition-state theory, at kT/h over the highest in free energy of the top and the two sides, with no tunnelling, diffusion or count of equivalent paths. Where two fragments meet, a constant is per site, and is to be multiplied by both coverages. The adsorbate's atoms vibrate harmonically on a rigid slab, with imaginary modes and those under 50 cm⁻¹ raised to that, which understates the entropy of what is loosely bound.", "°C": [200, 300, 400], "forward": {"rev-vdW-DF2_zero_point_change_to_the_top_eV": 0.0, "rev-vdW-DF2_prefactor_over_the_top_at_300_°C_per_s": "1.5e+13", "log10_rate_constant_per_s": {"rev-vdW-DF2": [-3.2, -0.3, 1.8], "r²SCAN+rVV10": [-4.1, -1.1, 1.1], "optB88-vdW": [-2.7, 0.1, 2.1], "RPBE": [-3.0, -0.1, 1.9], "range": [1.4, 1.2, 1.0], "range_without_RPBE": [1.4, 1.2, 1.0]}}, "backward": {"rev-vdW-DF2_zero_point_change_to_the_top_eV": 0.01, "rev-vdW-DF2_prefactor_over_the_top_at_300_°C_per_s": "5.5e+11", "log10_rate_constant_per_s": {"rev-vdW-DF2": [-2.1, 0.3, 2.0], "r²SCAN+rVV10": [-3.0, -0.4, 1.4], "optB88-vdW": [-2.5, 0.0, 1.7], "RPBE": [-4.5, -1.7, 0.3], "range": [2.4, 2.0, 1.7], "range_without_RPBE": [0.9, 0.7, 0.6]}}}, "in_rev-vdW-DF2": {"apart": {"Ti(CH3)Cl3*": "Ti to 3 Si and 2 Ti; C to 1 Ti; Cl to 1 Ti; Cl to 2 Ti", "SiH3*": "Si to 3 Si and 2 Ti; H to 1 Ti (×2)", "Ti(CH3)Cl2*": "Ti to 3 Si and 2 Ti; Cl to 1 Ti (×2)", "SiH3Cl*": "Si to 2 Ti; H to 1 Ti; Cl to 1 Ti"}, "along_the_path": {"before": {"eV_against_the_top_on_the_structures_mesh": -0.61, "parting_Ti1–Cl8_Å": 2.29, "forming_Cl8–Si9_Å": 3.79, "bonded": "Ti to 2 Si and 3 Ti; C to 1 Ti; H to 1 Ti (×2); Cl to 1 Ti (×2); Si to 1 Si and 1 Ti"}, "top": {"eV_against_the_top_on_the_structures_mesh": 0.0, "parting_Ti1–Cl8_Å": 3.26, "forming_Cl8–Si9_Å": 2.2, "bonded": "Ti to 2 Si and 3 Ti; C to 1 Ti; Cl to 1 Ti (×2); Si to 1 Ti; H to 1 Ti"}, "after": {"eV_against_the_top_on_the_structures_mesh": -0.07, "parting_Ti1–Cl8_Å": 4.25, "forming_Cl8–Si9_Å": 2.13, "bonded": "Ti to 2 Si and 3 Ti; C to 1 Ti; Cl to 1 Ti (×2); Si to 1 Ti; H to 1 Ti"}}, "at_the_top": {"bonds_to_the_slab_Å": {"Ti1–Si(s)": [2.5, 2.5], "Ti1–Ti(s)": [2.94, 3.08, 3.22], "C2–Ti(s)": [2.48], "Cl6–Ti(s)": [2.38], "Cl7–Ti(s)": [2.4], "Si9–Ti(s)": [2.79], "H11–Ti(s)": [1.81]}, "own_bonds_Å": {"Ti1–C2": 2.15, "Ti1–Cl6": 2.43, "Ti1–Cl7": 2.45, "Cl8–Si9": 2.2, "Si9–H10": 1.49, "Si9–H11": 1.6, "Si9–H12": 1.49}, "bader_charge_e": -0.73, "bader_charges_e": {"Ti1": 1.47, "C2": -0.55, "Cl6": -0.65, "Cl7": -0.65, "Cl8": -0.74, "Si9": 2.29}, "work_function_eV": {"clean": 4.38, "with_it": 4.76}, "d_band_centre_of_the_bonded_atoms_when_clean_eV": 1.09, "largest_move_of_a_slab_atom_Å": 0.21, "wavenumbers_cm-1": "61i 56 80 87 100 106 128 139 179 197 209 210 219 263 276 278 311 313 353 423 450 520 575 695 734 827 1164 1188 1288 1382 1643 2109 2172 2723 2910 2984", "structure_Å": "Ti1 0.00 0.00 1.64; C2 2.04 -0.56 2.03; H3 2.39 0.22 2.72; H4 1.79 -1.47 2.60; H5 2.96 -0.85 1.46; Cl6 -2.32 -0.07 2.35; Cl7 0.54 2.28 2.37; Cl8 -0.52 -2.72 3.36; Si9 -1.92 -3.91 2.15; H10 -1.73 -5.24 2.78; H11 -0.83 -3.59 1.02; H12 -3.20 -3.25 2.56; Si(s) -0.47 0.72 -0.71; Ti(s) 2.04 -0.39 -0.44; Ti(s) -2.57 -0.57 0.04; Ti(s) 1.07 2.59 0.06; Si(s) -0.11 -1.74 -0.15; Ti(s) -1.62 -3.69 -0.61"}}, "run_times": ["a search for a fragment's poses with the learned potential PET-MAD (80 atoms): 1,080 s on 16 vCPUs (AMD EPYC).", "a search for a step's saddles with the learned potential PET-MAD (84 atoms): 1,272 s on 16 vCPUs (AMD EPYC).", "rev-vdW-DF2 search for a saddle and its ends in our DFT code, with the learned potential PET-MAD choosing the steps, 2 runs (84 atoms): 535 to 539 s each on 16 vCPUs (AMD EPYC, Intel Xeon).", "rev-vdW-DF2 relaxation of a slab in our DFT code (72 atoms): 31 s on 16 vCPUs (AMD EPYC).", "rev-vdW-DF2 single point on a slab in our DFT code, with a search for lower electronic states, 3 runs (72 to 84 atoms): 14 to 688 s each on 16 vCPUs (AMD EPYC, Intel Xeon).", "r²SCAN+rVV10 single point on a slab in our DFT code, with a search for lower electronic states, 2 runs (72 to 84 atoms): 104 to 129 s each on 16 vCPUs (AMD EPYC).", "optB88-vdW single point on a slab in our DFT code, with a search for lower electronic states, 2 runs (72 to 84 atoms): 31 to 88 s each on 16 vCPUs (AMD EPYC, Intel Xeon).", "RPBE single point on a slab in our DFT code, with a search for lower electronic states, 2 runs (72 to 84 atoms): 32 to 40 s each on 16 vCPUs (AMD EPYC, Intel Xeon).", "searches for saddles and their ends with a learned potential, and not DFT (84 atoms): 33 s on one shared H100.", "rev-vdW-DF2 force constants of an adsorbate by finite differences in our DFT code, 2 runs (84 atoms): 355 to 1,821 s each on 16 vCPUs (AMD EPYC, Intel Xeon)."]}